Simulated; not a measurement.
{"formula": "Th7Ir3", "space_group": "P6_3mc", "property": "orbital make-up of the electronic states", "method": {"name": "r²SCAN, with Löwdin's projections of the states", "program": "our DFT code", "known_error": "In our tests on 61 crystals, our DFT code and VASP agreed within 0.05 eV on a centre and 1 point on a share nine times in ten, but another choice of orbitals often changes a share by 10 to 60% of itself, and typically moves a centre by 0.1 eV, or by 0.3 for an early metal's d and 0.7 for a metal's p."}, "notes": ["Our DFT code projects the states on free atoms' orbitals, made orthogonal by Löwdin's method, and our own script averages over energy, so counts and shares are approximate.", "A shell's centre is the mean energy of the middle 80% of its filled states, over all its element's atoms, and its marks are the means around their 10% and 90% points. Its count includes its share of the bonds, so a formally empty shell has one too.", "Energies are from the Fermi level, and states are counted down to −12 eV, or −17 for Th 6d. A shell may have gaps between its marks, so its centre is a mean and needn't be a level. Weight in a distant band can pull a mark far out, and the centre too.", "Densities of states are of both spins, and are converged to about 5%, except beside narrow peaks and in dips. Those at the Fermi level are averaged over about 0.1 eV, so beside a steep edge they take in its tail.", "The rest of the states lies in shells that aren't named, such as most elements' outer s, or in no orbital, as between the atoms. Most metals' empty p shells aren't projected on, so their neighbours' counts and shares take in part of that weight.", "The d shell of Th is wide enough to take in part of the neighbours' states, so its weight in the filled states and at the Fermi level can be too high.", "The f shell of Th is empty in the free atom, so its count is mixed in from other states, and its weight in the filled states and at the Fermi level depends much on the projection.", "These states are calculated without spin–orbit coupling, which would split Ir 5d, Th 5f and Th 6d."], "structure": {"cell": {"a": 10.056, "c": 6.332}, "sites": [["Th", "2b", "1/3", "2/3", 0], ["Th", "6c", 0.1279, 0.8721, 0.1917], ["Th", "6c", 0.4577, 0.5423, 0.4896], ["Ir", "6c", 0.1872, 0.8128, 0.7468]], "relaxed_in": "r²SCAN", "starting_structure": "a calculated one from the Materials Project"}, "values": {"filled_shells": {"Th 6d": {"electrons_per_atom": 2.8, "centre_eV": -2.07, "lower_mark_eV": -4.2, "upper_mark_eV": -0.3}, "Th 5f": {"electrons_per_atom": 0.5, "centre_eV": -1.76, "lower_mark_eV": -3.7, "upper_mark_eV": -0.2}, "Ir 5d": {"electrons_per_atom": 7.8, "centre_eV": -3.25, "lower_mark_eV": -4.0, "upper_mark_eV": -2.2}}, "states_at_the_fermi_level_per_eV_per_atom": 1.06, "mean_states_per_eV_per_atom_in_ranges_from_the_fermi_level": {"−1.5 to 0 eV": 0.91, "−0.3 to 0 eV": 0.97, "0 to 0.3 eV": 1.1, "0 to 1.5 eV": 1.32}, "shares_at_the_fermi_level_percent": {"Th 6d": 61, "Th 5f": 20, "Ir 5d": 7, "the rest": 12}, "states_at_the_fermi_level_per_eV_per_atom_of_its_element": {"Th 6d": 0.91, "Th 5f": 0.31, "Ir 5d": 0.26}}, "ground_state": {"method": "r²SCAN", "program": "our DFT code", "energy_above_hull_meV_per_atom": 0, "magnetic_order": "none"}, "notes_on_the_results": {"notes": ["Within 1.5 eV of the Fermi level the density of states, per eV and atom and averaged over about 0.1 eV, is highest (1.97) at the upper end of that range. Within 1.5 eV of the Fermi level it is lowest (0.60) at −1.40 eV."]}, "run_times": {"this_property": ["Our DFT code, r²SCAN single point with density of states (20 atoms, 96 k-points, 704-point k-mesh for the density of states): 2.0 min on 16 vCPUs (AMD EPYC)."]}}